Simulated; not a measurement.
{"series": "Displacing O, bonded to 4 Al, in Al2O3 (corundum structure)", "what_changes": "the kick's direction (indexed in hexagonal axes)", "about": "These values are gathered from the members' own records, and the series may have further members that aren't given here. A pair of members is compared in the methods that have both. The methods disagree on it if two put it in opposite orders, each by more than any stated margin, and it's otherwise too close to tell if one is within that margin. Signs are counted likewise. A percentage is null where the mean size is within the margin. Agreement between methods doesn't show that they're right.", "quantities": [{"quantity": "the threshold displacement energy for any lasting damage, in eV", "methods_and_checks": ["Molecular dynamics in r²SCAN, in VASP, from rest, in cells of about 140 to 200 atoms. The damage may be among any of the crystal's elements, and not only the struck one. In oxides this method missed its check against measurements. It sets r²SCAN's least threshold for a vacancy and an interstitial, over 10 to 16 directions, against one study's least threshold for each atom, as measured by irradiation with electrons: Al in Al2O3, 16.4 against 18 eV (−9%, Radiation Effects 74, 181 (1983)); O in Al2O3, 21.6 against 76 eV (−72%, Radiation Effects 74, 181 (1983)); O in MgO, 19.7 against 49 eV (−60%, J. Chem. Phys. 90, 807 (1989)). Other measurements for O in Al2O3 run from 40 to 90 eV. The median error is 60%, against a pass mark of 25%. Of the 3 pairs whose measured values differ by a factor of 1.5 or more, 3 are in the right order, against a mark of 80%, and the error in their log ratios is 81% of those ratios' size, against a mark of 50%. That is 3 of the 6 atoms that were planned, and the rest were left out for their cost and their little use in chips. Our damage may be among any element and has to last only a picosecond or less, whereas a measurement is put down to one element, and sees only defects that last far longer. The cause of the miss isn't known. These lowest pairs were each run for 0.5 ps at about 280 K and at 890 K. That of O in Al2O3 healed in one of its two runs, but the next lowest, at 23.7 eV, lasted, as did the other two."], "members": [{"member": "about 3° off [0 0 0 1], 49° from pointing at a bonded neighbour", "r²SCAN": 34.2}, {"member": "about 3° off [1 1 −2 0], 24° from pointing at a bonded neighbour", "r²SCAN": 41.0}, {"member": "about 3° off [1 0 −1 0], 39° from pointing at a bonded neighbour", "note": "The damage at 39.1 eV lies in a narrow window, since the next stronger kick that was tried, 42.8 eV, left none.", "r²SCAN": 37.4}, {"member": "about 3° off [−1 0 1 0], 48° from pointing at a bonded neighbour", "note": "In one r²SCAN trajectory at about 290 K, the relaxed damage from the kick of 22.6 eV healed after 0.24 ps.", "r²SCAN": 21.6}, {"member": "about 3° off the line of one of its bonds, towards that neighbour, 3° from pointing at a bonded neighbour", "note": "The site that is emptied is one of Al.", "r²SCAN": 41.0}, {"member": "about 3° off the line of one of its bonds, away from that neighbour, 45° from pointing at a bonded neighbour", "r²SCAN": 34.2}, {"member": "random direction 1, along [−0.2 −0.8 1 −0.17], 61° from pointing at a bonded neighbour", "r²SCAN": 23.7, "PBEsol": 23.7}, {"member": "random direction 2, along [0.96 −1 0.04 0.74], 29° from pointing at a bonded neighbour", "r²SCAN": 44.8}, {"member": "random direction 3, along [1 −0.64 −0.36 −0.5], 54° from pointing at a bonded neighbour", "r²SCAN": 31.1}, {"member": "random direction 4, along [−0.57 1 −0.43 −0.25], 48° from pointing at a bonded neighbour", "r²SCAN": 31.1}, {"member": "random direction 5, along [−0.77 −0.23 1 0.05], 53° from pointing at a bonded neighbour", "r²SCAN": 23.7, "PBEsol": 23.7}, {"member": "random direction 6, along [−0.23 1 −0.77 0.51], 55° from pointing at a bonded neighbour", "r²SCAN": 37.4}], "agreement": {"margin": 1.0, "PBEsol against r²SCAN": {"on_each_member's_sign": {"agree": 2, "disagree": 0}, "on_each_pair's_order": {"agree": 0, "disagree": 0, "too_close_to_tell": 1}, "mean_difference": 0.0, "mean_absolute_difference_as_percent_of_the_mean_size": 0.0, "mean_absolute_difference_in_changes_between_members_as_percent_of_their_mean_size": null}}}, {"quantity": "the threshold displacement energy for a vacancy and an interstitial, in eV", "methods_and_checks": ["Molecular dynamics in r²SCAN, in VASP, from rest, in cells of about 140 to 200 atoms. The damage may be among any of the crystal's elements, and not only the struck one. In oxides this method missed its check against measurements. It sets r²SCAN's least threshold for a vacancy and an interstitial, over 10 to 16 directions, against one study's least threshold for each atom, as measured by irradiation with electrons: Al in Al2O3, 16.4 against 18 eV (−9%, Radiation Effects 74, 181 (1983)); O in Al2O3, 21.6 against 76 eV (−72%, Radiation Effects 74, 181 (1983)); O in MgO, 19.7 against 49 eV (−60%, J. Chem. Phys. 90, 807 (1989)). Other measurements for O in Al2O3 run from 40 to 90 eV. The median error is 60%, against a pass mark of 25%. Of the 3 pairs whose measured values differ by a factor of 1.5 or more, 3 are in the right order, against a mark of 80%, and the error in their log ratios is 81% of those ratios' size, against a mark of 50%. That is 3 of the 6 atoms that were planned, and the rest were left out for their cost and their little use in chips. Our damage may be among any element and has to last only a picosecond or less, whereas a measurement is put down to one element, and sees only defects that last far longer. The cause of the miss isn't known. These lowest pairs were each run for 0.5 ps at about 280 K and at 890 K. That of O in Al2O3 healed in one of its two runs, but the next lowest, at 23.7 eV, lasted, as did the other two."], "members": [{"member": "about 3° off [0 0 0 1], 49° from pointing at a bonded neighbour", "r²SCAN": 34.2}, {"member": "about 3° off [1 1 −2 0], 24° from pointing at a bonded neighbour", "r²SCAN": 41.0}, {"member": "about 3° off [1 0 −1 0], 39° from pointing at a bonded neighbour", "note": "The damage at 39.1 eV lies in a narrow window, since the next stronger kick that was tried, 42.8 eV, left none.", "r²SCAN": 37.4}, {"member": "about 3° off [−1 0 1 0], 48° from pointing at a bonded neighbour", "note": "In one r²SCAN trajectory at about 290 K, the relaxed damage from the kick of 22.6 eV healed after 0.24 ps.", "r²SCAN": 21.6}, {"member": "about 3° off the line of one of its bonds, towards that neighbour, 3° from pointing at a bonded neighbour", "note": "The site that is emptied is one of Al.", "r²SCAN": 41.0}, {"member": "about 3° off the line of one of its bonds, away from that neighbour, 45° from pointing at a bonded neighbour", "r²SCAN": 34.2}, {"member": "random direction 1, along [−0.2 −0.8 1 −0.17], 61° from pointing at a bonded neighbour", "r²SCAN": 23.7}, {"member": "random direction 2, along [0.96 −1 0.04 0.74], 29° from pointing at a bonded neighbour", "r²SCAN": 44.8}, {"member": "random direction 3, along [1 −0.64 −0.36 −0.5], 54° from pointing at a bonded neighbour", "r²SCAN": 31.1}, {"member": "random direction 4, along [−0.57 1 −0.43 −0.25], 48° from pointing at a bonded neighbour", "r²SCAN": 31.1}, {"member": "random direction 5, along [−0.77 −0.23 1 0.05], 53° from pointing at a bonded neighbour", "r²SCAN": 23.7}, {"member": "random direction 6, along [−0.23 1 −0.77 0.51], 55° from pointing at a bonded neighbour", "r²SCAN": 37.4}]}, {"quantity": "the energy stored in the relaxed damage that the weakest damaging kick leaves, in eV", "methods_and_checks": ["Single points in VASP, without spin, on the damage that r²SCAN's molecular dynamics left, relaxed in r²SCAN. The members' damage may be of different kinds. These energies haven't been checked against measurements."], "members": [{"member": "about 3° off [0 0 0 1], 49° from pointing at a bonded neighbour", "r²SCAN": 11.46, "PBEsol": 10.61, "RPBE": 10.92, "HSE06": 11.24}, {"member": "about 3° off [1 1 −2 0], 24° from pointing at a bonded neighbour", "r²SCAN": 11.68, "PBEsol": 10.88, "RPBE": 11.25, "HSE06": 11.42}, {"member": "about 3° off [1 0 −1 0], 39° from pointing at a bonded neighbour", "note": "The damage at 39.1 eV lies in a narrow window, since the next stronger kick that was tried, 42.8 eV, left none.", "r²SCAN": 11.48, "PBEsol": 10.63, "RPBE": 10.93, "HSE06": 11.26}, {"member": "about 3° off [−1 0 1 0], 48° from pointing at a bonded neighbour", "note": "In one r²SCAN trajectory at about 290 K, the relaxed damage from the kick of 22.6 eV healed after 0.24 ps.", "r²SCAN": 11.2, "PBEsol": 10.54, "RPBE": 11.0, "HSE06": 11.04}, {"member": "about 3° off the line of one of its bonds, towards that neighbour, 3° from pointing at a bonded neighbour", "note": "The site that is emptied is one of Al.", "r²SCAN": 6.0, "PBEsol": 5.91, "RPBE": 6.06, "HSE06": 5.82}, {"member": "about 3° off the line of one of its bonds, away from that neighbour, 45° from pointing at a bonded neighbour", "r²SCAN": 11.67, "PBEsol": 10.86, "RPBE": 11.22, "HSE06": 11.4}, {"member": "random direction 1, along [−0.2 −0.8 1 −0.17], 61° from pointing at a bonded neighbour", "r²SCAN": 11.4, "PBEsol": 10.56, "RPBE": 10.86, "HSE06": 11.18}, {"member": "random direction 2, along [0.96 −1 0.04 0.74], 29° from pointing at a bonded neighbour", "r²SCAN": 11.25, "PBEsol": 10.6, "RPBE": 11.07, "HSE06": 11.09}, {"member": "random direction 3, along [1 −0.64 −0.36 −0.5], 54° from pointing at a bonded neighbour", "r²SCAN": 11.44, "PBEsol": 10.6, "RPBE": 10.89, "HSE06": 11.23}, {"member": "random direction 4, along [−0.57 1 −0.43 −0.25], 48° from pointing at a bonded neighbour", "r²SCAN": 11.27, "PBEsol": 10.61, "RPBE": 11.08, "HSE06": 11.11}, {"member": "random direction 5, along [−0.77 −0.23 1 0.05], 53° from pointing at a bonded neighbour", "r²SCAN": 11.45, "PBEsol": 10.6, "RPBE": 10.91, "HSE06": 11.22}, {"member": "random direction 6, along [−0.23 1 −0.77 0.51], 55° from pointing at a bonded neighbour", "r²SCAN": 11.48, "PBEsol": 10.63, "RPBE": 10.94, "HSE06": 11.26}], "agreement": {"margin": 0.2, "all methods": {"on_each_member's_sign": {"agree": 12, "disagree": 0}, "on_each_pair's_order": {"agree": 15, "disagree": 0, "too_close_to_tell": 51}}, "PBEsol against r²SCAN": {"on_each_member's_sign": {"agree": 12, "disagree": 0}, "on_each_pair's_order": {"agree": 25, "disagree": 0, "too_close_to_tell": 41}, "mean_difference": -0.729, "mean_absolute_difference_as_percent_of_the_mean_size": 6.6, "mean_absolute_difference_in_changes_between_members_as_percent_of_their_mean_size": 18.1}, "RPBE against r²SCAN": {"on_each_member's_sign": {"agree": 12, "disagree": 0}, "on_each_pair's_order": {"agree": 21, "disagree": 0, "too_close_to_tell": 45}, "mean_difference": -0.387, "mean_absolute_difference_as_percent_of_the_mean_size": 3.6, "mean_absolute_difference_in_changes_between_members_as_percent_of_their_mean_size": 21.0}, "HSE06 against r²SCAN": {"on_each_member's_sign": {"agree": 12, "disagree": 0}, "on_each_pair's_order": {"agree": 21, "disagree": 0, "too_close_to_tell": 45}, "mean_difference": -0.209, "mean_absolute_difference_as_percent_of_the_mean_size": 1.9, "mean_absolute_difference_in_changes_between_members_as_percent_of_their_mean_size": 4.1}}}]}